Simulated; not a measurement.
{"formula": "MoAs2O7", "space_group": "P2_1/c", "property": "orbital make-up of the electronic states", "method": {"name": "r²SCAN+U+rVV10 (U = 2.7 eV on Mo), with Löwdin's projections of the states", "program": "our DFT code", "known_error": "In our tests on eleven compounds of Cr to Ni, VASP's U, which acts on other orbitals than our DFT code's, gave the d states 1 to 9 points more of the valence edge, in one made the lowest empty state another band's, and moved the d states' centre up by up to 0.4 eV and the anion's p down by up to 0.6 in the five where those were compared, while another choice of orbitals often changes a share by 10 to 60% of itself."}, "notes": ["Our DFT code projects the states on free atoms' orbitals, made orthogonal by Löwdin's method, and our own script averages over energy, so counts and shares are approximate.", "A shell's centre is the mean energy of the middle 80% of its filled states, over all its element's atoms, and its marks are the means around their 10% and 90% points. Its count includes its share of the bonds, so a formally empty shell has one too.", "What a shell has below the lowest energy that is counted, as in the 2s bands of N, O and F, is left out, so its count can be short.", "Energies are from the valence-band top, and states are counted down to −12 eV, or −17 for As 4s. A shell may have gaps between its marks, so its centre is a mean and needn't be a level. Weight in a distant band can pull a mark far out, and the centre too.", "The U lowers the filled states of the shell that it acts on and raises the empty ones, so these figures depend on its size.", "The shares of the highest filled and the lowest empty state are means over any states that are degenerate with them. Those within 0.3 eV can differ, since a flatter band nearby can outweigh that state.", "The rest of the states lies in shells that aren't named, such as most elements' outer s, or in no orbital, as between the atoms. Most metals' empty p shells aren't projected on, so their neighbours' counts and shares take in part of that weight.", "The remaining notes are on the crystal's structure and ground state.", "In our tests on oxides, the gap in r²SCAN with a U missed measured ones by 0.5 eV on average, and was about as often too wide as too narrow."], "values": {"filled_shells": {"Mo 4d": {"electrons_per_atom": 3.4, "centre_eV": -4.29, "lower_mark_eV": -6.4, "upper_mark_eV": -2.7}, "As 4s": {"electrons_per_atom": 1.0, "centre_eV": -7.57, "lower_mark_eV": -11.2, "upper_mark_eV": -0.7}, "As 4p": {"electrons_per_atom": 1.4, "centre_eV": -4.73, "lower_mark_eV": -7.4, "upper_mark_eV": -0.9}, "O 2p": {"electrons_per_atom": 4.8, "centre_eV": -3.2, "lower_mark_eV": -6.9, "upper_mark_eV": -1.3}}, "shares_within_0.3_eV_of_the_valence_band_top_percent": {"O 2p": 51, "As 4p": 25, "As 4s": 20, "Mo 4d": 1, "the rest": 4}, "shares_within_0.3_eV_of_the_conduction_band_bottom_percent": {"Mo 4d": 49, "O 2p": 31, "As 4s": 8, "As 4p": 4, "the rest": 8}, "shares_of_the_highest_filled_state_percent": {"O 2p": 52, "As 4p": 25, "As 4s": 19, "Mo 4d": 1, "the rest": 4}, "shares_of_the_lowest_empty_state_percent": {"Mo 4d": 39, "O 2p": 27, "As 4s": 16, "As 4p": 5, "the rest": 12}}, "structure": {"cell": {"a": 7.682, "b": 4.54, "c": 16.697, "beta": 107.09}, "sites": [["Mo", "4e", 0.0652, -0.0001, 0.4007], ["As", "4e", 0.2347, 0.5397, 0.5582], ["As", "4e", 0.3974, 0.5544, 0.2864], ["O", "4e", 0.016, 0.2194, 0.6835], ["O", "4e", 0.0988, 0.2414, 0.525], ["O", "4e", 0.1585, 0.7469, 0.6254], ["O", "4e", 0.2164, 0.2263, 0.3763], ["O", "4e", 0.2516, 0.745, 0.4766], ["O", "4e", 0.4423, 0.1829, 0.2666], ["O", "4e", 0.4446, 0.0915, 0.106]], "relaxed_in": "r²SCAN+U+rVV10 (U = 2.7 eV on Mo)", "starting_structure": "a measured one from the Crystallography Open Database"}, "ground_state": {"method": "r²SCAN+U+rVV10", "program": "our DFT code", "energy_above_hull_meV_per_atom": 30, "magnetic_order": "none"}, "notes_on_the_results": {"notes": ["The remaining notes are on the crystal's structure and ground state.", "An estimate puts this formula's other structure higher. It rests on a stored DFT result in our DFT code's r²SCAN+U, shifted by a fit to the scale of our DFT code's r²SCAN+U+rVV10. Only the shift depends on a structure that a learned potential relaxed."]}, "run_times": {"this_property": ["Our DFT code, r²SCAN+U+rVV10 single point with density of states (40 atoms, 72 k-points, 384-point k-mesh for the density of states): 3.0 min on 16 vCPUs (AMD EPYC)."]}}